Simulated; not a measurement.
{"formula": "Sc3AsTe3", "space_group": "P6_3/m", "property": "optical response and colour of a metal", "method": {"name": "r²SCAN+rVV10", "program": "dft", "known_error": "In our tests on 21 metals, its reflectance near 633 nm missed the measured one by 4 percentage points in the median, but by 19 to 28 in copper, TiN and AuAl₂, and in an earlier test by 38 in VN."}, "notes": ["The spectrum is that of independent particles, without local fields or spin–orbit coupling. The free electrons' damping isn't calculated, but taken as 0.1 eV. The transitions between bands are smeared by 0.1 eV, and their lifetimes, which would smooth peaks and dips, are left out.", "A reflectance is a flat surface's at normal incidence, and the colour is that of its mirror reflection in daylight. They and ε are means over polarisations. The film is free-standing and has that mean ε, and the sunlight is AM1.5G. The sphere is far smaller than the wavelength, and a value for a range is a mean over photon energy."], "caution": "Some of these results are doubtful; see the notes after them.", "structure": {"cell": {"a": 11.156, "c": 3.929}, "sites": [["Sc", "6h", 0.4946, 0.1482, 0.25], ["As", "2c", "1/3", "2/3", 0.25], ["Te", "6h", 0.3532, 0.311, 0.25]], "relaxed_in": "r²SCAN+rVV10", "starting_structure": "a calculated one from the Open Quantum Materials Database"}, "values": {"unscreened_plasma_energy_of_free_electrons_eV": null, "polarisation_of_plasmon_and_onset": "none, as they are those of the mean ε", "lowest_plasmon_eV": null, "interband_onset_eV": null, "reflectance_percent": {"450 nm": 37, "550 nm": 38, "633 nm": 35, "650 nm": 35}, "permittivity_at_633_nm": {"ε1": 12, "ε2": 7.6}, "interband_ε2": {"0.5 eV": 6.2, "0.75 eV": 3.6, "1 eV": 2.4, "1.25 eV": 7.0, "1.5 eV": 6.2, "2 eV": 7.9, "3 eV": 8.6, "5 eV": 5.7}, "colour_CIELAB": {"L*": 68, "a*": -4, "b*": 1, "C*": 4}, "sunlight_absorbed_by_an_opaque_piece_percent": 65, "daylight_through_a_10_nm_film_percent": 37, "width_of_hyperbolic_range_eV": 0.0, "absorption_of_a_small_sphere_in_water_um2_per_um3": {"400 to 700 nm": 12, "700 to 1350 nm": 3.1}, "mean_interband_ε2_from_800_to_2500_nm": 4.6}, "ground_state": {"method": "r²SCAN+rVV10", "program": "dft", "energy_above_hull_meV_per_atom": 80, "magnetic_order": "none"}, "notes_on_the_results": {"notes": ["In this method it is a semimetal, whose few free carriers depend on how the Fermi level is smeared. Their plasma energy comes out about 0.8 eV (0.4 across c and 1.3 along c), which is too rough to count as a value, and the plasmon gets none either.", "Up to 8 eV, the mean ε₂ of the transitions between bands has a local peak of 12 at 2.4 eV. It is already over 1 at 0.3 eV, the lowest energy that is looked at, so no onset is given.", "At 633 nm, depending on the polarisation, it reflects 34% across c and 38% along c, a contrast of 4 points.", "The absorption of a small sphere of it in water has no strong, clear peak between 0.5 and 5 eV, but rises to 56 μm² per μm³ by 5 eV. The sphere's plasmon needs ε₁ near −3.5 and a small ε₂.", "From 7.07 eV to 7.56 eV, ε₁ is negative for one polarisation and positive for another, and that is the widest of several such stretches. But to count as hyperbolic it has to be larger in size than ε₂ in both, and no such range is 0.05 eV wide. Within that stretch it comes nearest at 7.20 eV, where ε is −0.21 + 4.8i across c and 1.3 + 4.5i along c.", "The remaining notes are on the crystal's structure and ground state.", "The ground state's bands, in r²SCAN+rVV10, touch or overlap only slightly, and that functional can close a real gap."]}, "run_times": {"this_property": ["r²SCAN+rVV10 single point with independent-particle optics (14 atoms, 176 k-points, 144 empty bands): 71 min on 16 vCPUs (AMD EPYC)."]}}